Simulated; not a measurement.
{"formula": "HfFePdAl", "space_group": "F-43m", "property": "optical response and colour of a metal", "method": {"name": "r²SCAN", "program": "dft", "known_error": "In our tests on 21 metals, its reflectance near 633 nm missed the measured one by 4 percentage points in the median, but by 19 to 28 in copper, TiN and AuAl₂, and in an earlier test by 38 in VN."}, "notes": ["The spectrum is that of independent particles, without local fields or spin–orbit coupling. The free electrons' damping isn't calculated, but taken as 0.1 eV. The transitions between bands are smeared by 0.1 eV, and their lifetimes, which would smooth peaks and dips, are left out.", "A reflectance is a flat surface's at normal incidence, and the colour is that of its mirror reflection in daylight. They and ε are means over polarisations. The film is free-standing and has that mean ε, and the sunlight is AM1.5G. The sphere is far smaller than the wavelength, and a value for a range is a mean over photon energy.", "These are the figures of the magnetic order that is given, and can change much with that order. The plasma energy and colour can be far off if the moments are false. Its magnetic order, with its orbitals, has less symmetry than the structure, and so adds to any difference between polarisations. Domains, or warmth, would average that part out.", "The lowest plasmon is taken as the first energy at which ε₁ rises through zero with an ε₂ under 2, or under 5 if that zero is sharp. The strongest peak of energy loss can lie far higher. Over 8 eV ε₁ often grazes zero, so the plasmon can be many eV wide, and another zero could have counted. Its energy hasn't been tested against measurement.", "The remaining notes are on the crystal's structure and ground state.", "r²SCAN puts the magnetic metals Cr, Fe and Co too low in energy beside many of their compounds, so one that has been made can seem unstable, most of all where that element is among its competing phases.", "r²SCAN can give a metal moments that are too large, or that the real one lacks, and can choose the wrong order."], "caution": "The crystal's structure or ground state is in some doubt; see the notes after the results.", "structure": {"cell": {"a": 6.245}, "sites": [["Hf", "4a", 0, 0, 0], ["Fe", "4c", 0.25, 0.25, 0.25], ["Pd", "4d", 0.75, 0.75, 0.75], ["Al", "4b", 0.5, 0.5, 0.5]], "relaxed_in": "r²SCAN", "starting_structure": "a calculated one from the Open Quantum Materials Database"}, "values": {"unscreened_plasma_energy_of_free_electrons_eV": 3.38, "lowest_plasmon_eV": 16.16, "interband_onset_eV": null, "reflectance_percent": {"450 nm": 41, "550 nm": 46, "633 nm": 44, "650 nm": 44}, "permittivity_at_633_nm": {"ε1": 3.8, "ε2": 14}, "interband_ε2": {"0.5 eV": 77, "0.75 eV": 45, "1 eV": 31, "1.25 eV": 24, "1.5 eV": 20, "2 eV": 15, "3 eV": 12, "5 eV": 11}, "colour_CIELAB": {"L*": 73, "a*": -3, "b*": 5, "C*": 5}, "sunlight_absorbed_by_an_opaque_piece_percent": 47, "daylight_through_a_10_nm_film_percent": 29, "absorption_of_a_small_sphere_in_water_um2_per_um3": {"400 to 700 nm": 16, "700 to 1350 nm": 6.7}, "mean_interband_ε2_from_800_to_2500_nm": 35}, "ground_state": {"method": "r²SCAN", "program": "dft", "energy_above_hull_meV_per_atom": 101, "magnetic_order": "antiferromagnetic"}, "notes_on_the_results": {"notes": ["The mean ε₁ first rises through zero at 1.77 eV, but with an ε₂ of 15 that is too damped to count as a plasmon. The lowest zero that is sharp, or has little loss, is the plasmon at 16.16 eV.", "The mean ε₂ of the transitions between bands is already over 1 at 0.3 eV, the lowest energy that is looked at, so no onset is given. A clear window, in which it stays under 1 just above the plasmon, is looked for only where the plasmon lies under 5 eV.", "The absorption of a small sphere of it in water has no strong, clear peak between 0.5 and 5 eV, but rises to 43 μm² per μm³ by 5 eV. The sphere's plasmon needs ε₁ near −3.5 and a small ε₂.", "From 5.15 eV to 5.22 eV, ε₁ is negative for one polarisation and positive for another, and that is the widest of several such stretches. But to count as hyperbolic it has to be larger in size than ε₂ in both, and no such range is 0.05 eV wide. Within that stretch it comes nearest at 5.19 eV, where ε is −0.34 + 11i along a and 0.25 + 11i along c.", "The remaining notes are on the crystal's structure and ground state.", "In its magnetic order, a distortion strains the crystal by up to 0.2%, which is averaged out in the structure that is given."]}, "run_times": {"this_property": ["r²SCAN single point with independent-particle optics (8 atoms, 720 k-points, 180-point k-mesh for the optics, 134 bands, k·p interpolation between the k-points, spin-polarised): 3.0 min on 4 vCPUs (Intel Xeon)."]}}